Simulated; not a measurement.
{"formula": "KNp3O9", "space_group": "Pm", "property": "band gap", "method": {"name": "HSE06, without phonons or spin–orbit coupling", "program": "dft", "known_error": "We have no test on such magnets, and in our tests on four magnetic dioxides of actinides HSE06 missed the measured gap by 0.3 eV on average."}, "notes": ["The least direct gap is taken within one spin.", "HSE06 with spin–orbit coupling isn't set up here for magnets.", "Spin–orbit coupling, which is left out, splits a partly filled f shell, and may change this gap markedly.", "Coordinates of k are in the reciprocal axes of the conventional cell.", "The remaining notes are on the crystal's structure and ground state.", "A partly filled 5f shell has several states in r²SCAN, and a calculation can end in one that is up to 0.1 eV per atom above the lowest, with another gap and another ranking of the magnetic orders. An order of the 5f electrons can distort a crystal far more here than it really does: in our tests it strained a cubic one by 3.5%.", "The ground state's moments on neptunium are the spins alone, without the orbital moments that spin–orbit coupling brings. The real moments on neptunium, and their order, may be quite different, or they may vanish.", "r²SCAN puts the filled 5f levels of neptunium too high and the empty ones too low, so the real gap may be much wider than r²SCAN's, as it was by 1.5 to 2 eV in our tests of three dioxides.", "r²SCAN can choose the wrong magnetic order, or give one to a crystal that really has none."], "caution": "Some of these results are doubtful; see the notes after them.", "values": {"band_gap_eV": 1.93, "gap_type": "indirect", "valence_top_at": "Γ", "conduction_bottom_at": "zone-boundary point k = (0, 0.5, 0)", "least_direct_gap_eV": 2.6, "least_direct_gap_at": "Γ", "band_gap_with_spin_orbit_eV": null}, "structure": {"cell": {"a": 7.928, "b": 4.151, "c": 8.011, "beta": 118.63}, "sites": [["K", "1a", 0, 0, 0], ["Np", "1b", 0.1053, 0.5, 0.6264], ["Np", "1b", 0.6017, 0.5, 0.6217], ["Np", "1b", 0.6078, 0.5, 0.1248], ["O", "1a", 0.1026, 0, 0.6322], ["O", "1a", 0.6114, 0, 0.1245], ["O", "1a", 0.6152, 0, 0.6443], ["O", "1b", 0.3022, 0.5, 0.8935], ["O", "1b", 0.3185, 0.5, 0.5352], ["O", "1b", 0.5133, 0.5, 0.3016], ["O", "1b", 0.7098, 0.5, 0.9508], ["O", "1b", 0.8941, 0.5, 0.7249], ["O", "1b", 0.9076, 0.5, 0.3604]], "relaxed_in": "r²SCAN", "starting_structure": "a calculated one from the Alexandria database"}, "ground_state": {"method": "r²SCAN", "program": "dft", "energy_above_hull_meV_per_atom": 56, "band_gap_eV": 0.2, "band_gap_with_spin_orbit_eV": 0.0, "magnetic_order": "ferrimagnetic"}, "notes_on_the_results": {"notes": ["Both edges belong to the majority spin.", "HSE06's state is the lower of two that were found with the d or f orbitals filled differently, by 1 meV per atom.", "The remaining notes are on the crystal's structure and ground state.", "The crystal's relaxation began in space group P6/mmm with 13 atoms in the primitive cell, and didn't keep that symmetry.", "Against the structure on which the magnetic orders were first compared, the lowest one's relaxation strains the crystal by up to 2.3% and shifts atoms by up to 0.88 Å."]}, "run_times": {"this_property": ["HSE06 single point with band energies, 2 runs (13 atoms, 45 k-points, bands at 7 k-points, spin-polarised): 7.4 to 9.6 min each on 16 vCPUs.", "PBEsol+U single point, 2 runs (13 atoms, 12 k-points, spin-polarised): 13 to 23 s each on 4 vCPUs (AMD EPYC).", "PBEsol+U search for the lowest filling of the orbitals (13 atoms, 12 k-points, spin-polarised, light settings): 61 s on 4 vCPUs (AMD EPYC).", "Together these used 4.6 vCPU-hours."]}}